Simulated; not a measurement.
{"material": "amorphous Zn₅₈In₁₈W₁₃Zr₁₁ oxide", "family": "amorphous oxide semiconductors", "design": {"base": "Zn", "second": "W", "second_percent": 13, "third": "In", "third_percent": 18, "fourth": "Zr", "fourth_percent": 11}, "nominal_atomic_percent": {"In": 7.32, "O": 59.35, "W": 5.28, "Zn": 23.58, "Zr": 4.47}, "method": "The learned potential PET-MAD-S 1.6 cooled 6 melts of about 100 atoms (starting temperature 2400 to 3300 K) at 53 to 72 K/ps, with its pressure corrected to DFT's, to 45% of their starting temperature, and then to 300 K in a few ps. r²SCAN+rVV10 then relaxed each glass's atoms and volume at 0 K. Springs kept the hot anions from pairing. So fast a quench leaves more disorder than a real glass has, and the composition may really crystallise or unmix. VASP then calculated the cells in r²SCAN+rVV10 at one k-point, without spin. A cell counts as relaxed if no force is over 0.15 eV/Å. A learned potential proposes how the ions follow a strain or a field, and directions in which it slides are pinned. That can leave one cell's modulus a fifth too high. The moduli are Voigt's averages, an upper bound. Neighbours are counted within 1.32 times the cation's usual distance to its three nearest anions, and their means are over the cations. The mean bond length averages each kind of bond's median. The formation energy is from the elements' crystals and molecules, whose runs had their own cutoff and k-meshes, with no correction. The electrons' responses are plain r²SCAN's. ε∞ is from our DFT code, by perturbation theory on a 3×3×3 mesh, with the cells as VASP had relaxed them. The ions' part of κ is VASP's, with Born charges from a finite field at one k-point. The spectrum is VASP's, of independent electrons on a 3×3×3 mesh, with the empty bands raised by HSE06's shift. Tauc's line is fitted where α is 30,000 to 200,000 per cm, and no gap is given where it ends well below the cells' lowest transitions. The index is at 633 nm, from our DFT code's ε∞, with that spectrum's dispersion.", "check_against_measurements": {"summary": "Against measurements on dense films and bulk glasses of oxides and oxynitrides, this method's mean error, and its root-mean-square error in a change, were: density 1% low and 5% (45 cases); Young's modulus 18% low and 21% (29 cases); index 1% high and 3% (34 cases); dielectric constant κ 3% low and 37% (76 cases); Tauc gap 13% low and 23% (31 cases, and 1 with no value). Over amorphous materials of all sorts, they were 1% high and 2% for 50 bond lengths, and 1% high and 13% for 53 coordination numbers. No formation energy or thermal conductivity was compared. Those cases had ε∞ from VASP's finite field at one k-point, so the index and κ with our DFT code's ε∞ haven't been compared with measurements.", "properties": {"density": {"bar": "met", "least_change_taken_as_resolved": "12%"}, "Young's modulus": {"bar": "missed, with an error in a change of 21% (23% among films), against a bar of 11% and 64% for predicting no change", "least_change_taken_as_resolved": "26%"}, "refractive index": {"bar": "missed, with an error in a change of 4.1% among films, against a bar of 3.5% and 19% for predicting no change", "least_change_taken_as_resolved": "7%"}, "dielectric constant κ": {"bar": "missed, with an error in a change of 37% (45% among films), against a bar of 15% and 90% for predicting no change", "least_change_taken_as_resolved": "57%"}, "mean bond length": {"bar": "missed, with an error in a change of 2.7% among films, against a bar of 2% and 22% for predicting no change", "least_change_taken_as_resolved": "4%"}, "mean coordination number": {"bar": "missed, with an error in a change of 13% (15% among films), against a bar of 10% and 69% for predicting no change", "least_change_taken_as_resolved": "17%"}}}, "density_g_per_cm3": {"mean": 6.264, "standard_error": 0.06, "cells": 6}, "youngs_modulus_gpa": {"mean": 97.751, "standard_error": 3.613, "cells": 6}, "refractive_index": {"mean": 2.122, "standard_error": 0.01, "cells": 4}, "static_dielectric_constant": {"mean": 16.81, "standard_error": 0.4, "cells": 4}, "mean_coordination": {"mean": 4.931, "standard_error": 0.05, "cells": 6}, "mean_bond_length_angstrom": {"mean": 2.028, "standard_error": 0.002, "cells": 6}, "formation_energy_ev_per_atom": {"mean": -2.034, "standard_error": 0.007, "cells": 6}, "reuss_lower_bound_on_youngs_modulus_gpa": 93.626, "neighbours": {"In": {"O": {"number": 5.636, "median_distance_angstrom": 2.16}}, "O": {"In": {"number": 0.693, "median_distance_angstrom": 2.16}, "W": {"number": 0.472, "median_distance_angstrom": 1.856}, "Zn": {"number": 1.746, "median_distance_angstrom": 1.995}, "Zr": {"number": 0.464, "median_distance_angstrom": 2.131}}, "W": {"O": {"number": 5.281, "median_distance_angstrom": 1.856}}, "Zn": {"O": {"number": 4.401, "median_distance_angstrom": 1.995}}, "Zr": {"O": {"number": 6.148, "median_distance_angstrom": 2.131}}}, "notes_on_the_results": {"remarks": ["HSE06's highest filled and lowest empty levels at Γ, which may be a defect's, lie 3.32, 3.72, 3.29, 3.57 eV apart in the cells. It puts the six levels on each side of the gap 1.16 eV further apart, on average, than r²SCAN does.", "No Tauc gap is given, since the fitted line ends below the cells' lowest transitions.", "The cells' own indices are 2.104, 2.145, 2.133, 2.107, and those cells' mean density is 6.272 g/cm³."]}, "run_times": ["r²SCAN response to a field in our DFT code, 4 runs (97 to 103 atoms): 29 to 36 s each on one H100."]}